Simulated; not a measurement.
{"formula": "HfZrON2", "space_group": "I4mm", "property": "Seebeck coefficient against doping and temperature", "of": {"carriers": "electrons"}, "method": {"name": "Boltzmann equation at a constant relaxation time, on r²SCAN's bands with spin–orbit coupling", "program": "The DFT code and BoltzTraP2 26.3.1", "known_error": "In our only tests with gaps over 1 eV in r²SCAN, on three oxides and TiCoSb, whose gaps reach 2.2 eV, it fell short of all 14 measured coefficients, typically by a third."}, "notes": ["BoltzTraP2 interpolated the bands from 480 k-points that symmetry leaves distinct, and misses further points near the edges by about 1 meV.", "Each mass is that of one parabolic band with as many electrons and the same conductivity or Seebeck coefficient.", "While one sign of carrier conducts, the coefficient depends on how the relaxation time changes with energy, and not on its length. The second set of values has scattering in proportion to the density of states, which in doped crystals missed measurements by more, nearly always falling short, and sometimes had the wrong sign.", "The highest power factor is sought among the dopings of 10¹⁷ to 10²¹ per cm³ that give the coefficient the carriers' own sign, and leave the Fermi level within 0.5 eV of the gap.", "Doping only moves the Fermi level in the static crystal's bands, which is crude at 10²¹ per cm³. Phonon drag and polarons are left out, and whether the crystal can be so doped or so heated isn't calculated.", "The remaining notes are on the crystal's structure and ground state.", "The gap in r²SCAN is typically 20 to 30% too narrow, by our tests."], "caution": "Some of these results are doubtful; see the notes after them.", "values": {"net_doping_per_cm3": [1e+18, 1e+19, 1e+20, 1e+21], "seebeck_coefficient_microvolt_per_K": {"300 K": [-501, -304, -116, -15], "600 K": [-567, -368, -173, -29], "900 K": [-603, -405, -208, -45]}, "seebeck_coefficient_with_scattering_by_density_of_states_microvolt_per_K": {"300 K": [-470, -277, -108, -10], "600 K": [-552, -354, -163, -20], "900 K": [-590, -392, -196, -30]}, "seebeck_coefficient_by_axis_microvolt_per_K": {"a": {"300 K": [-501, -304, -116, -15], "600 K": [-567, -369, -173, -29], "900 K": [-603, -405, -208, -45]}, "c": {"300 K": [-414, -216, -21, -4], "600 K": [-468, -269, -67, -121], "900 K": [-502, -304, -105, -463]}}, "conductivity_over_relaxation_time_1e18_per_ohm_m_s": {"300 K": [0.072, 0.72, 7.0, 54], "600 K": [0.069, 0.69, 6.8, 54], "900 K": [0.066, 0.66, 6.5, 53]}, "conductivity_over_relaxation_time_by_axis_1e18_per_ohm_m_s": {"a": {"300 K": [0.11, 1.1, 11, 81], "600 K": [0.1, 1.0, 10, 80], "900 K": [0.1, 0.99, 9.8, 79]}, "c": {"300 K": [0.00045, 0.0041, 0.018, 0.0053], "600 K": [0.00021, 0.002, 0.012, 0.0069], "900 K": [0.00012, 0.0012, 0.0082, 0.026]}}, "fermi_level_above_the_conduction_band_bottom_eV": {"300 K": [-0.09, -0.02, 0.06, 0.46], "600 K": [-0.22, -0.1, 0.04, 0.45], "900 K": [-0.38, -0.2, 0.0, 0.45]}, "conductivity_mass_in_electron_masses": {"300 K": [0.39, 0.39, 0.4, 0.52], "600 K": [0.41, 0.41, 0.42, 0.53], "900 K": [0.42, 0.42, 0.43, 0.53]}, "seebeck_mass_in_electron_masses": {"300 K": [1.1, 1.0, 0.93, 0.48], "600 K": [0.88, 0.88, 0.81, 0.49], "900 K": [0.78, 0.78, 0.74, 0.5]}, "highest_power_factor_over_relaxation_time_1e10_W_per_m_K2_s": {"300 K": 10, "600 K": 20, "900 K": 29}, "doping_at_that_power_factor_per_cm3": {"300 K": 5e+19, "600 K": 1e+20, "900 K": 2e+20}, "seebeck_coefficient_at_that_power_factor_microvolt_per_K": {"300 K": -164, "600 K": -170, "900 K": -170}, "gap_of_these_bands_eV": 2.17}, "structure": {"cell": {"a": 4.001, "c": 10.955}, "sites": [["Hf", "2a", 0, 0, 0], ["Zr", "2a", 0, 0, 0.3565], ["O", "2a", 0, 0, 0.1773], ["N", "4b", 0, 0.5, 0.4302]], "relaxed_in": "r²SCAN", "starting_structure": "a calculated one from the Open Quantum Materials Database"}, "ground_state": {"method": "r²SCAN", "program": "dft", "energy_above_hull_meV_per_atom": 50, "magnetic_order": "none"}, "notes_on_the_results": {"notes": ["The bands have a gap of 2.17 eV, against a gap of 2.17 eV without spin–orbit coupling.", "Within 0.3 eV of their bottom, the conduction bands have minima at Γ (one valley).", "The values without an axis are for grains of all orientations side by side. It can conduct under 5% as well along c as it does at best, so the coefficient there is of little use.", "The remaining notes are on the crystal's structure and ground state.", "The crystal's relaxation began in space group Cm with 5 atoms in the primitive cell, and ended within 0.03 Å of the higher symmetry of space group I4mm."]}, "run_times": {"this_property": ["r²SCAN+SOC single point with band energies (5 atoms, 128 k-points, bands at 60 k-points): 27 s on 4 vCPUs (Intel Xeon).", "r²SCAN+SOC single point with band energies, 2 runs (5 atoms, 128 k-points): 14 s (bands at 208 k-points) and 19 s (bands at 252 k-points) on 16 vCPUs (AMD EPYC).", "BoltzTraP2, band interpolation and Boltzmann transport (5 atoms, 8 bands, 480 irreducible k-points): 8 s on 4 vCPUs (AMD EPYC).", "BoltzTraP2, band interpolation and search for valleys (5 atoms, 8 bands, 480 irreducible k-points): 5 s on 4 vCPUs (AMD EPYC).", "Together these used 11 vCPU-minutes."]}}